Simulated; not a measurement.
{"capacitor": "A film of wurtzite Al₀.₆₇Sc₀.₃₃N (0001), 8 cation planes thick, at the polar bulk's lattice, between Ti-ended TiN(111) electrodes, with 1 N added for each outermost cation at the top face", "model": "It's a periodic stack at 0 K, which starts as one domain with abrupt, coherent interfaces, though the search may move their outermost anions. One slab of the electrode joins the film's top to the next image's bottom, which shorts the capacitor. The cell's area is 27.6 Å², each plane has 3 of the film's cations, and the electrodes are strained onto it. The alloy is one ordered arrangement, with the same composition in every layer, and its rarer cations in zigzag chains of neighbours across the film, so its gap can differ from a random alloy's. Unless a change is named, the film starts stoichiometric, in whole bilayers. Polarisation is counted from the flat, layered form's, so it points to the metal-polar face.", "method": "Plane-wave PAW DFT in VASP 6.6.1 at 520 eV, with 6 irreducible k-points, Gaussian smearing of 0.15 eV and no spin. For each face the learned potential PET-MAD proposed structures, from a basin-hopping search of the registry and the outermost atoms' places, at one orientation of the electrode. Where it found several low ones, they were ranked by three DFT steps each, in a film of 6 cation planes whose middle was held as in the bulk. The whole stack's atoms and its third cell vector were then relaxed in r²SCAN+rVV10, with PET-MAD proposing the steps. Every other method is a single point on that structure. A barrier is the distance from the Fermi level to the film's band edge, extrapolated to its outermost cations along the straight line of the electrostatic potential at its middle's atoms, whose slope is the field. In a polar (001) fluorite that line is fitted with a tail from each face, which falls to 31% a plane, so its field is the one that the middle would have without the faces' distortions. r²SCAN+rVV10's edges are those of a crystal that repeats the film's middle, on a Γ-centred mesh and without spin–orbit coupling. Each other method's edges are those, moved by its difference from r²SCAN+rVV10 in the bulk. r²SCAN+rVV10, PBEsol, LDA and RPBE, whose gaps are too small, are each self-consistent in the whole stack, as is TASK, whose gap is wider. The values with HSE06's edges keep r²SCAN+rVV10's potential and Fermi level in the stack. The polarisation is the Berry phase of the crystal that repeats the middle, and the displacement field adds the electrons' response to the film's field, by PBEsol's optical permittivity. A layer's offset is null where it lacks a fifth or more of the bulk's anions. A contact is a pair within 1.2 times the sum of its covalent radii, and isn't a bond where anions lie between two metals.", "known_errors": "These ideal interfaces miss our marks against measured ones, which are rough, oxidised and full of defects. Our 52 barriers with HSE06's edges are a mean of 0.6 eV (28%) off, counting three that we couldn't calculate as wholly wrong, and their changes between electrodes 0.47 eV (94%), with 71% of signs right. In GaN the Fermi level always came out too near the valence band, by up to 1.2 eV. In our own tests, HSE06 in the whole stack differed from its edges alone by a mean of 0.15 eV, and by up to 0.7 (25%). An electrode twice as thick moved two stacks' barriers by up to 0.07 eV (3%), and Quantum ESPRESSO matched VASP's PBEsol barriers to a mean of 0.01 eV (under 1%). The barriers' changes on switching also miss our mark. Eight are a mean of 0.7 eV (130%) from measured ones, which is worse than guessing no change. SrRuO₃'s screening length on BaTiO₃ is 2.1 and 3.4 times two measured ones. An electrode twice as thick moved two stacks' changes by 0.05 eV (14 and 10%). The four built-in voltages that we checked against measurements were a mean of 1.3 V (about 190%) off, and two had the wrong sign. These energies have no measured values to be checked against. Faces of nearly the same energy can have very different barriers, and the search can miss a lower one. Between HfO₂, Hf₀.₅Zr₀.₅O₂ and ZrO₂ on one electrode, beyond the usual shift between those films, 30% of the barriers differed by over 0.25 eV (14% of their mean), and the worst by 2.5 eV, which can reverse the change on switching. So such a difference may come from the face that was found, and not from the film or electrode.", "numerical_checks": {"polarised_upwards": "The relaxation took 4 DFT points, and left a largest force of 0.030 eV/Å. A single point with spin ended with no moment over 0.05 µB. A finer k-mesh moves PBEsol's barriers by up to 0.010 eV (0.4% of its gap), and the voltage across the film from 1.258 to 1.273 V (by 1%).", "polarised_downwards": "The relaxation took 6 DFT points, and left a largest force of 0.026 eV/Å. A single point with spin ended with no moment over 0.05 µB. A finer k-mesh moves PBEsol's barriers by up to 0.009 eV (0.3% of its gap), and the voltage across the film from 0.455 to 0.459 V (by 1%)."}, "doubts": ["The electrode is strained by up to 5.6%."], "the_film's_bulk": {"lattice": "stress-free", "atoms_in_its_cell": 12, "that_cell's_r²SCAN+rVV10_edges_A": [5.636, 5.657, 4.96], "angles_deg": [90.0, 90.0, 119.9], "gaps_eV": {"r²SCAN+rVV10": 3.28, "PBEsol": 2.8, "LDA": 2.75, "RPBE": 2.94, "TASK": 3.93, "HSE06": 4.2}, "the_polar_phase's_r²SCAN+rVV10_polarisation_across_the_film_uC_per_cm2": 106.3, "its_PBEsol_optical_permittivity": 5.7}, "the_electrodes": {"crystal": "rock-salt TiN", "face": "Ti-ended TiN(111)", "r²SCAN+rVV10_bulk_a_b_c_A": [4.222, 4.222, 4.222], "principal_strains_to_fit_the_film_percent": [-5.1, -5.6], "atomic_planes": 7, "atoms_in_its_first_plane": {"Ti": 4}}, "on_switching": {"about": "Each polarity has its own lowest interfaces, so these include any change in their bonding or registry, which a real electrode may not follow. The effective screening length is ε₀ times the barrier's change over the displacement field's, and is negative where that bonding outweighs the imperfect screening.", "the_bottom_electrode": {"electron_barrier_with_the_polarisation_pointing_away_less_towards_it_eV": {"r²SCAN+rVV10": -0.99, "PBEsol": -0.86, "LDA": -0.83, "RPBE": -0.89, "TASK": -1.11, "the_methods_agree_in_sign": "yes", "PBEsol_on_a_finer_k-mesh": -0.87}, "r²SCAN+rVV10_effective_screening_length_A": -0.04}, "the_top_electrode": {"electron_barrier_with_the_polarisation_pointing_away_less_towards_it_eV": {"r²SCAN+rVV10": 0.04, "PBEsol": 0.05, "LDA": 0.07, "RPBE": 0.07, "TASK": 0.07, "the_methods_agree_in_sign": "too close to tell", "PBEsol_on_a_finer_k-mesh": 0.05}, "r²SCAN+rVV10_effective_screening_length_A": 0.002}, "built-in_voltage_as_the_top's_electron_barrier_less_the_bottom's_interpolated_to_no_displacement_field_V": {"r²SCAN+rVV10": 0.88, "PBEsol": 0.83, "LDA": 0.84, "RPBE": 0.83, "TASK": 1.0, "the_methods_agree_in_sign": "yes"}, "mean_of_the_two_electron_barriers_upwards_less_downwards_eV": {"r²SCAN+rVV10": -0.51, "PBEsol": -0.45, "LDA": -0.45, "RPBE": -0.48, "TASK": -0.59, "the_methods_agree_in_sign": "yes"}, "energy_polarised_upwards_less_downwards_J_per_m2": {"r²SCAN+rVV10": -2.74, "PBEsol": -3.13, "LDA": -3.62, "RPBE": -2.05, "the_methods_agree_in_sign": "yes", "PBEsol_on_a_finer_k-mesh": -3.17}, "r²SCAN+rVV10_voltage_on_the_top_electrode_that_would_make_both_equally_stable_to_first_order_V": 1.24}, "what_the_change_does": {"about": "These are against the same capacitor with no change. The changed face was searched afresh, so they include any change in its reconstruction or registry, which can outweigh a small change's own effect. The N comes from N₂ at 0 K, with no zero-point energy or correction of the molecule's binding.", "without_the_change": "It stays polar, with 106% of the bulk's polarisation across its middle.", "polarised_upwards": {"outcome": "It stays polar, with 107% of the bulk's polarisation across its middle.", "shift_of_the_top's_electron_barrier_eV": {"r²SCAN+rVV10": 0.26, "PBEsol": 0.23, "LDA": 0.25, "RPBE": 0.21, "TASK": 0.34, "the_methods_agree_in_sign": "yes"}, "energy_of_the_change_eV_for_each_atom_added": {"r²SCAN+rVV10": -2.81, "PBEsol": -2.45, "LDA": -2.85, "RPBE": -1.88, "the_methods_agree_in_sign": "yes", "PBEsol_on_a_finer_k-mesh": -2.46}}, "polarised_downwards": {"outcome": "It stays polar, with 98% of the bulk's polarisation across its middle.", "shift_of_the_top's_electron_barrier_eV": {"r²SCAN+rVV10": 1.34, "PBEsol": 1.23, "LDA": 1.23, "RPBE": 1.26, "TASK": 1.53, "the_methods_agree_in_sign": "yes"}, "energy_of_the_change_eV_for_each_atom_added": {"r²SCAN+rVV10": -1.23, "PBEsol": -0.65, "LDA": -0.77, "RPBE": -0.71, "the_methods_agree_in_sign": "yes", "PBEsol_on_a_finer_k-mesh": -0.63}}}, "polarised_upwards": {"outcome": "It stays polar, with 107% of the bulk's polarisation across its middle.", "between_the_outermost_cation_planes_A": 17.51, "barriers_at_the_bottom_and_top_eV": {"HSE06's edges on r²SCAN+rVV10's line-up": {"for_electrons": [1.0, 2.38], "for_holes": [3.3, 1.91]}, "r²SCAN+rVV10": {"for_electrons": [0.66, 2.04], "for_holes": [2.72, 1.34]}, "PBEsol": {"for_electrons": [0.48, 1.74], "for_holes": [2.41, 1.15]}, "LDA": {"for_electrons": [0.45, 1.7], "for_holes": [2.39, 1.14]}, "RPBE": {"for_electrons": [0.56, 1.83], "for_holes": [2.47, 1.2]}, "TASK": {"for_electrons": [0.91, 2.46], "for_holes": [3.11, 1.56]}, "PBEsol_on_a_finer_k-mesh": {"for_electrons": [0.48, 1.75], "for_holes": [2.42, 1.14]}}, "upward_field_in_the_film_MV_per_cm": {"r²SCAN+rVV10": 7.9, "PBEsol": 7.2, "LDA": 7.1, "RPBE": 7.3, "TASK": 8.9}, "r²SCAN+rVV10_in_the_middle": {"upward_polarisation_of_its_structure_at_no_field_uC_per_cm2": 113.3, "upward_displacement_field_uC_per_cm2": 117.3, "strain_across_the_film_percent": 0.8}, "r²SCAN+rVV10_cation_planes_from_the_bottom": {"height_A": [0.0, 2.47, 4.96, 7.47, 9.97, 12.46, 14.98, 17.51], "cations'_offset_above_their_layer's_anions_A": [0.64, 0.53, 0.54, 0.55, 0.54, 0.54, 0.55, 0.56], "that_offset_in_the_bulk_A": [0.5, 0.5, 0.5, 0.5, 0.5, 0.5, 0.5, 0.5], "states_at_the_Fermi_level_per_eV_and_cation": [0.077, 0.0087, 0.001, 0.00011, 0.00012, 0.00018, 0.0054, 0.01], "cations'_mean_Bader_charge_e": [2.15, 2.23, 2.23, 2.22, 2.22, 2.23, 2.23, 2.24]}, "r²SCAN+rVV10_interfaces": {"bottom": {"outermost_cations_to_the_electrode's_first_plane_A": 2.46, "that_plane's_buckling_A": 0.08, "outermost_non-metals'_heights_beyond_those_cations_A": {"N": [0.23, 0.83, 0.86]}, "contacts_from_the_film_to_the_electrode": [{"pair": "N–Ti", "per_nm2": 25.3, "shortest_and_mean_A": [2.19, 2.3]}, {"pair": "Al–Ti", "per_nm2": 14.5, "shortest_and_mean_A": [2.63, 2.87]}, {"pair": "Sc–Ti", "per_nm2": 14.5, "shortest_and_mean_A": [2.69, 3.18]}], "Bader_charge_of_the_electrode's_nearer_half_e_per_nm2": 6.01, "outermost_non-metals'_mean_Bader_charges_e": {"N": -2.18}, "search": "Of 192 structures relaxed on PET-MAD, no other was distinct and low enough to try in DFT."}, "top": {"outermost_cations_to_the_electrode's_first_plane_A": 2.95, "that_plane's_buckling_A": 0.18, "outermost_non-metals'_heights_beyond_those_cations_A": {"N": [-0.67, -0.67, -0.34, 1.79, 1.82, 1.86]}, "contacts_from_the_film_to_the_electrode": [{"pair": "N–Ti", "per_nm2": 32.6, "shortest_and_mean_A": [1.91, 1.97]}, {"pair": "Al–Ti", "per_nm2": 10.9, "shortest_and_mean_A": [3.09, 3.19]}, {"pair": "Sc–Ti", "per_nm2": 10.9, "shortest_and_mean_A": [3.2, 3.45]}], "Bader_charge_of_the_electrode's_nearer_half_e_per_nm2": 12.39, "outermost_non-metals'_mean_Bader_charges_e": {"N": -1.94}, "search": "PET-MAD relaxed 192 structures, and DFT tried 2. In J/m² over the chosen one they had 0.00, 0.30 in r²SCAN+rVV10, roughly, and 0.00, 0.03 on PET-MAD."}}, "r²SCAN+rVV10_structure": {"formula": "N39Sc8Al16Ti16", "cell_A": [[5.636, 0.0, 0.0], [-2.818, 4.905, 0.0], [1.314, -1.524, 30.462]], "atoms_x_y_z_A": "Ti 1.75 3.26 -4.94; Ti 0.35 0.81 -4.91; Ti -1.06 3.27 -4.91; Ti 3.16 0.80 -4.91; N 4.56 1.63 -3.70; N 3.16 4.11 -3.68; N 0.33 4.07 -3.66; N 1.77 1.63 -3.65; Ti 4.56 0.00 -2.49; Ti 3.17 2.51 -2.48; Ti 0.33 2.42 -2.48; Ti -1.06 4.89 -2.41; N 1.72 3.11 -0.86; N 4.55 1.78 -0.83; N -0.84 4.90 -0.23; Al 2.80 1.66 -0.01; Al -0.03 3.23 0.00; Sc 2.73 4.90 0.01; N 2.96 1.84 1.83; N 0.14 3.07 1.84; N 5.50 0.00 2.15; Sc 1.98 0.00 2.35; Al -0.93 1.69 2.53; Al 1.89 3.22 2.54; N -1.01 1.80 4.39; N 1.81 3.11 4.39; N 2.07 0.00 4.50; Sc 5.61 0.00 4.88; Al 0.03 3.24 5.00; Al 2.85 1.67 5.01; N 0.10 3.13 6.87; N 2.92 1.77 6.87; N 5.52 0.00 7.03; Sc 1.96 0.00 7.44; Al -0.93 1.68 7.49; Al 1.89 3.23 7.49; N -1.01 1.78 9.36; N 1.81 3.12 9.36; N 2.05 0.00 9.56; Sc 5.59 0.00 9.92; Al 0.04 3.22 10.00; Al 2.85 1.68 10.00; N 0.11 3.12 11.87; N 2.93 1.78 11.87; N 2.69 4.90 12.03; Sc -0.86 4.90 12.41; Al -0.93 1.67 12.49; Al 1.89 3.23 12.49; N -0.99 1.76 14.36; N 1.83 3.14 14.36; N -0.79 4.90 14.54; Al 0.04 3.23 14.97; Sc 5.60 0.00 14.98; Al 2.85 1.68 14.98; N 0.12 3.12 16.83; N 2.93 1.77 16.84; N 5.50 0.00 17.16; Sc -0.80 4.89 17.50; Al -0.96 1.73 17.51; Al 1.88 3.18 17.51; N -1.17 2.50 19.30; N 1.68 2.56 19.32; N 3.03 0.12 19.37; Ti 0.24 3.38 20.34; Ti 3.07 3.35 20.47; Ti 4.44 0.93 20.49; Ti 1.68 0.96 20.52; N 1.66 4.19 21.72; N 0.24 1.75 21.73; N -1.16 4.19 21.73; N 3.07 1.75 21.74; Ti 1.64 2.57 22.97; Ti 3.07 0.09 22.97; Ti -1.15 2.56 22.98; Ti 0.25 0.10 23.01; N 0.25 3.37 24.26; N 1.66 0.92 24.27; N 4.47 0.92 24.27; N 3.06 3.37 24.28"}}, "polarised_downwards": {"outcome": "It stays polar, with 98% of the bulk's polarisation across its middle.", "between_the_outermost_cation_planes_A": 17.31, "barriers_at_the_bottom_and_top_eV": {"HSE06's edges on r²SCAN+rVV10's line-up": {"for_electrons": [1.98, 2.42], "for_holes": [2.17, 1.73]}, "r²SCAN+rVV10": {"for_electrons": [1.64, 2.09], "for_holes": [1.59, 1.15]}, "PBEsol": {"for_electrons": [1.34, 1.79], "for_holes": [1.41, 0.96]}, "LDA": {"for_electrons": [1.28, 1.77], "for_holes": [1.42, 0.93]}, "RPBE": {"for_electrons": [1.46, 1.91], "for_holes": [1.44, 0.99]}, "TASK": {"for_electrons": [2.02, 2.53], "for_holes": [1.86, 1.35]}, "PBEsol_on_a_finer_k-mesh": {"for_electrons": [1.34, 1.8], "for_holes": [1.41, 0.95]}}, "upward_field_in_the_film_MV_per_cm": {"r²SCAN+rVV10": 2.6, "PBEsol": 2.6, "LDA": 2.8, "RPBE": 2.6, "TASK": 2.9}, "r²SCAN+rVV10_in_the_middle": {"upward_polarisation_of_its_structure_at_no_field_uC_per_cm2": -104.1, "upward_displacement_field_uC_per_cm2": -102.9, "strain_across_the_film_percent": -0.2}, "r²SCAN+rVV10_cation_planes_from_the_bottom": {"height_A": [0.0, 2.48, 4.95, 7.43, 9.91, 12.38, 14.87, 17.31], "cations'_offset_above_their_layer's_anions_A": [-0.52, -0.48, -0.49, -0.49, -0.49, -0.49, -0.48, -0.48], "that_offset_in_the_bulk_A": [-0.5, -0.5, -0.5, -0.5, -0.5, -0.5, -0.5, -0.5], "states_at_the_Fermi_level_per_eV_and_cation": [0.037, 0.0092, 0.0015, 0.00033, 6.4e-05, 7.8e-05, 0.00062, 0.0049], "cations'_mean_Bader_charge_e": [1.77, 2.22, 2.23, 2.23, 2.23, 2.23, 2.23, 2.22]}, "r²SCAN+rVV10_interfaces": {"bottom": {"outermost_cations_to_the_electrode's_first_plane_A": 2.59, "that_plane's_buckling_A": 0.23, "outermost_non-metals'_heights_beyond_those_cations_A": {"N": [-0.54, -0.53, -0.48]}, "contacts_from_the_film_to_the_electrode": [{"pair": "Sc–Ti", "per_nm2": 25.3, "shortest_and_mean_A": [2.79, 3.68]}, {"pair": "Al–Ti", "per_nm2": 21.7, "shortest_and_mean_A": [2.97, 3.0]}], "Bader_charge_of_the_electrode's_nearer_half_e_per_nm2": 0.29, "outermost_non-metals'_mean_Bader_charges_e": {"N": -2.23}, "search": "PET-MAD relaxed 192 structures, and DFT tried 4. In J/m² over the chosen one they had 0.00, 0.58, 0.59, 0.72 in r²SCAN+rVV10, roughly, and 0.00, 0.15, 0.19, 0.21 on PET-MAD."}, "top": {"outermost_cations_to_the_electrode's_first_plane_A": 3.51, "that_plane's_buckling_A": 2.37, "outermost_non-metals'_heights_beyond_those_cations_A": {"N": [0.14, 0.65, 0.65, 3.11, 3.17, 3.19]}, "contacts_from_the_film_to_the_electrode": [{"pair": "N–Ti", "per_nm2": 50.6, "shortest_and_mean_A": [1.88, 2.08]}, {"pair": "Al–Ti", "per_nm2": 7.2, "shortest_and_mean_A": [2.6, 2.78]}, {"pair": "Sc–Ti", "per_nm2": 7.2, "shortest_and_mean_A": [2.95, 3.45]}], "Bader_charge_of_the_electrode's_nearer_half_e_per_nm2": 19.68, "outermost_non-metals'_mean_Bader_charges_e": {"N": -1.8}, "search": "PET-MAD relaxed 192 structures, and DFT tried 4. In J/m² over the chosen one they had 0.00, 0.14, 0.21, 0.23 in r²SCAN+rVV10, roughly, and 0.00, 0.08, 0.16, 0.26 on PET-MAD."}}, "r²SCAN+rVV10_structure": {"formula": "N39Sc8Al16Ti16", "cell_A": [[5.636, 0.0, 0.0], [-2.818, 4.905, 0.0], [0.276, -3.17, 31.674]], "atoms_x_y_z_A": "N 2.23 2.51 -6.32; N 3.65 0.05 -6.32; N 0.83 0.05 -6.32; N -0.58 2.50 -6.31; Ti 0.83 3.31 -5.05; Ti 2.23 0.87 -5.04; Ti 5.07 0.87 -5.04; Ti 3.65 3.32 -5.03; N -0.60 4.14 -3.80; N 3.66 1.71 -3.80; N 2.25 4.12 -3.80; N 0.83 1.68 -3.79; Ti 3.64 0.05 -2.74; Ti -0.55 2.53 -2.55; Ti 2.25 2.48 -2.55; Ti 0.79 0.06 -2.51; Al 3.70 3.32 -0.02; Al 0.88 1.70 -0.02; Sc 3.67 0.05 0.05; N 0.14 0.06 0.48; N 2.66 1.87 0.53; N -0.16 3.15 0.54; Al 2.73 1.75 2.43; Al -0.08 3.27 2.43; Sc 0.01 0.06 2.59; N 3.53 0.06 2.81; N 3.79 3.16 3.04; N 0.97 1.86 3.04; Al 3.70 3.27 4.92; Al 0.89 1.75 4.92; Sc 3.61 0.06 5.01; N 0.07 0.06 5.29; N 2.66 1.84 5.52; N -0.16 3.18 5.52; Al 2.74 1.74 7.40; Al -0.08 3.28 7.40; Sc 0.00 0.06 7.49; N 3.55 0.06 7.79; N 3.78 3.18 7.99; N 0.96 1.84 7.99; Al 3.71 3.28 9.88; Al 0.88 1.74 9.88; Sc 3.63 0.05 9.97; N 0.08 0.06 10.27; N 2.66 1.84 10.45; N -0.15 3.18 10.47; Al 2.74 1.73 12.33; Al -0.07 3.29 12.36; Sc -0.01 0.06 12.45; N 3.55 0.07 12.77; N 3.77 3.17 12.92; N 0.96 1.84 12.93; Al 3.70 3.29 14.79; Al 0.89 1.74 14.80; Sc 3.64 0.12 15.00; N 0.12 0.06 15.22; N -0.16 3.18 15.35; N 2.62 1.91 15.48; Al 0.01 3.31 17.18; Al 2.68 1.67 17.36; Sc 2.88 4.80 17.39; N 3.64 0.06 17.45; N -1.73 3.03 17.96; N 0.83 1.79 17.96; Ti -0.74 1.99 19.30; N -0.12 0.22 20.42; N 3.14 1.77 20.48; N -0.12 3.32 20.50; Ti 3.70 0.07 21.03; Ti -2.01 3.56 21.29; Ti 1.04 1.79 21.67; N 1.15 0.15 22.81; N 2.47 2.67 22.83; N -0.30 2.56 22.93; N 3.93 0.16 22.96; Ti 2.52 0.98 24.03; Ti -1.72 3.42 24.05; Ti 1.09 3.44 24.07; Ti -0.32 0.97 24.07"}}, "notes_on_the_results": {"doubts": ["With the film polarised downwards, the top electrode's plane 1, counted from the film, rearranged, with atoms 1.2 Å (rms) from its crystal's sites."]}, "run_times": ["r²SCAN+rVV10 relaxation of the film's bulk crystal in VASP (12 atoms): 1,844 s on 32 vCPUs (AMD EPYC).", "r²SCAN+rVV10, PBEsol, LDA, RPBE, TASK band edges of the film's bulk crystal in VASP (12 atoms): 82 s on 32 vCPUs (Intel Xeon).", "HSE06 band edges of the film's bulk crystal in VASP (12 atoms): 927 s on 32 vCPUs (AMD EPYC).", "r²SCAN+rVV10 Berry phases and PBEsol optical permittivity of the film's bulk crystal in VASP (12 atoms): 672 s on 32 vCPUs (AMD EPYC).", "r²SCAN+rVV10 relaxation of an electrode's bulk crystal in VASP (8 atoms): 752 s on 16 vCPUs (AMD EPYC).", "r²SCAN+rVV10 relaxation and single points of a molecule in VASP (2 atoms): 178 s on 16 vCPUs (AMD EPYC).", "search for an interface's structure with the learned potential PET-MAD, 4 runs (52 to 55 atoms): 140 to 359 s each on 32 vCPUs (AMD EPYC, Intel Xeon).", "first relaxation of a capacitor with the learned potential PET-MAD, 13 runs (64 to 79 atoms): 13 to 28 s each on 8 vCPUs (AMD EPYC, Intel Xeon).", "r²SCAN+rVV10 relaxation of a capacitor in VASP, with steps from PET-MAD, 13 runs (64 to 79 atoms): 949 to 1,923 s each on 32 vCPUs (AMD EPYC, Intel Xeon).", "r²SCAN+rVV10 single point of a capacitor in VASP, with Bader charges by critic2, 3 runs (76 to 79 atoms): 506 to 547 s each on 32 vCPUs (AMD EPYC).", "PBEsol, LDA, RPBE single points of a capacitor in VASP, 3 runs (76 to 79 atoms): 489 to 726 s each on 32 vCPUs (AMD EPYC).", "PBEsol single point of a capacitor in VASP, 3 runs (76 to 79 atoms): 373 to 519 s each on 32 vCPUs (AMD EPYC, Intel Xeon).", "r²SCAN+rVV10 single point of a capacitor with spin in VASP, 3 runs (76 to 79 atoms): 1,128 to 1,182 s each on 32 vCPUs (AMD EPYC).", "TASK single point of a capacitor in VASP, 3 runs (76 to 79 atoms): 473 to 628 s each on 32 vCPUs (AMD EPYC, Intel Xeon).", "r²SCAN+rVV10 band edges and Berry phase of a crystal that repeats the film's middle in VASP, 3 runs (12 atoms): 105 to 111 s each on 32 vCPUs (AMD EPYC, Intel Xeon)."]}